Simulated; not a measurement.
{"material": "amorphous SiO₂/largely crystalline HfO₂ with an oxide layer of 50% Ca and 50% Sr", "family": "dipole layers between amorphous silica and largely crystalline hafnia", "design": {"dopant": "Sr", "codopant": "Ca", "share": 50}, "added_cations_1e14_per_cm2": {"Ca": 3.63, "Sr": 3.63}, "method": "Learned potentials made this structure. NEP89 quenched the two films, and PET-MAD relaxed them, and then, with every mass set to 25 u, melted the middle of the stack at 5000 K, held it at 3200 K for 4.5 ps, cooled it to 1400 K in 9 ps and then to 100 K, and relaxed it. r²SCAN at 500 eV (PAW, Γ point, dipole correction) then relaxed it for up to 12 steps, towards 0.12 eV/Å. Atoms tagged 0 stayed where the potentials put them, and those tagged 2 moved as one body. The undoped stacks' and crystalline oxides' values were calculated beforehand in the DFT code, with the same PAW files. A threshold shift is the vacuum step of a blank, which is the same stack with a layer of HfO₂, less this stack's.", "check_against_measurements": "This method missed its check: for six elements, differences between mean shifts were 0.32 V off, where 0.25 was allowed and predicting no change gives 0.44. That supports a large change's direction, and not its size. The other quantities are unchecked. No measured shift was compared for Ca. Measured with Sr alone, in other stacks: the most negative of five caps of unknown dose (Kirsch et al., Applied Physics Letters, 2008), whose shifts were 0.25 to 0.6 V in size (Sivasubramani et al., VLSI Symposium 2007).", "limits": "There is no silicon channel, gate metal or fixed charge, and the layer was put at the interface by hand. The potentials have no explicit long-range electrostatics. PET-MAD's energies favour large dipoles more than r²SCAN's do, so it probably exaggerates differences between layers. The slab's free faces can set its gap. The melt's height is fixed by an assumed volume for each oxide, which the added thickness mostly repeats.", "note": "This is one small glass. Its step scatters from glass to glass by 0.6 to 1.2 V, depending on the layer, so only the mean of many is a prediction. A state's shares are as the DFT code divides it among the atoms, and another division would give other shares.", "zero_of_the_shifts": "The blank only adds HfO₂ to HfO₂, which should shift nothing, yet its vacuum step lies 0.26 ± 0.05 V from that of the stack with no layer, for an unknown cause. So the zero of these shifts is unsure by about that much, and those from the blank were mostly more negative than the measured ones.", "threshold_shift_of_all_cells_V": {"mean": -1.178, "standard_error": 0.075, "cells": 127, "mean_from_the_stack_with_no_layer": -0.917}, "r2SCAN": {"vacuum_step_hafnia_less_silica_eV": -0.738, "slab_gap_eV": 4.041, "highest_filled_state_shares": {"O": 0.94, "Si": 0.04, "Hf": 0.0, "Sr": 0.0, "Ca": 0.01}, "lowest_empty_state_shares": {"O": 0.4, "Si": 0.0, "Hf": 0.6, "Sr": 0.0, "Ca": 0.0}, "threshold_shift_V": -0.036, "largest_force_left_eV_per_angstrom": 0.771, "dopants": {"Ca": {"effective_coordination_number": 5.58, "oxygen_bond_angstrom": 2.362, "share_of_its_oxygens_on_Si": 0.52, "share_of_its_oxygens_on_Hf": 0.62}, "Sr": {"effective_coordination_number": 5.74, "oxygen_bond_angstrom": 2.532, "share_of_its_oxygens_on_Si": 0.54, "share_of_its_oxygens_on_Hf": 0.58}}, "Si_O_Si_bridges": 42, "oxygens_on_one_Si": 12, "O_O_bonds": 0}, "structure_from_the_learned_potentials": {"cell_angstrom": [10.5, 10.5, 29.0], "elements": "O O O O O O Si O O O O Si O Si O O O O O O Si Si O O O Si O O Si Si O O Si O O O Si Si O O O Si O Si O Si O O O O O Si Si Si O O Si Si O Si O Si O Si O O O Si O O O Si O O O Hf O O O Hf Hf Hf O O O Hf Hf O O O O O O O O O O O Hf O O Hf O Hf O Hf O O Hf Hf O O Hf O O Hf Hf Hf O O O O O Hf Hf Hf O O O O O O Hf O O O Hf Hf O O Hf Hf O O Sr Ca Ca O Ca O Sr O O Sr O O O Ca O Sr", "tags": "1000110101101101010001000110101111010011010010111001100011011011001000101211222212112122121222211111122121122121211221122221211112122112111222121111111111111111", "positions_angstrom": [[0.343, 0.25, 15.739], [0.661, 9.747, 8.326], [6.392, 0.08, 6.061], [7.056, 6.276, 7.95], [9.753, 10.463, 10.665], [6.708, 4.354, 9.943], [3.548, 4.322, 8.572], [9.989, 6.1, 12.574], [1.014, 5.761, 5.703], [2.07, 7.877, 9.257], [6.899, 5.71, 12.247], [2.032, 4.522, 6.002], [1.547, 2.253, 14.58], [6.289, 9.309, 10.154], [0.21, 8.219, 6.208], [8.639, 2.057, 9.596], [8.786, 9.761, 7.05], [6.789, 0.73, 13.709], [6.623, 9.384, 8.475], [3.448, 2.837, 9.22], [7.683, 5.137, 8.881], [7.546, 2.137, 13.288], [4.848, 4.446, 7.603], [6.923, 8.059, 6.125], [3.56, 4.6, 5.35], [1.498, 6.328, 9.185], [6.587, 3.125, 12.372], [0.083, 6.417, 8.114], [1.924, 9.516, 9.33], [8.781, 2.547, 8.075], [7.027, 8.153, 11.188], [2.542, 10.041, 14.335], [0.446, 7.32, 13.192], [10.297, 8.569, 12.344], [0.452, 0.403, 5.947], [0.431, 0.412, 13.081], [10.4, 6.648, 6.504], [6.131, 1.59, 6.628], [3.033, 5.586, 9.49], [7.59, 7.596, 13.904], [1.228, 3.154, 5.553], [1.38, 0.655, 14.482], [7.602, 1.926, 7.187], [0.953, 1.858, 6.514], [0.701, 5.62, 10.433], [5.069, 4.354, 5.996], [8.673, 6.008, 9.913], [4.781, 9.205, 10.597], [8.631, 1.569, 12.228], [2.431, 1.623, 7.123], [10.278, 2.245, 7.568], [0.312, 9.99, 11.772], [8.466, 0.939, 10.746], [3.51, 1.493, 8.315], [5.62, 2.829, 5.676], [5.017, 1.381, 7.782], [6.696, 7.312, 12.55], [7.233, 4.328, 11.502], [8.871, 6.285, 6.018], [6.18, 0.381, 15.206], [1.692, 9.744, 10.957], [7.275, 6.494, 6.359], [8.885, 4.15, 11.522], [9.708, 5.499, 11.061], [2.263, 4.556, 7.614], [8.531, 4.134, 7.943], [7.067, 0.19, 10.605], [10.399, 9.663, 6.88], [6.222, 5.468, 5.604], [3.064, 0.186, 9.125], [10.489, 7.532, 14.733], [7.186, 9.444, 6.94], [3.892, 6.987, 15.788], [4.014, 10.374, 23.638], [6.339, 9.686, 18.654], [9.446, 7.995, 19.506], [9.25, 2.727, 21.636], [7.51, 7.934, 23.592], [7.516, 10.376, 23.641], [5.761, 3.975, 23.22], [5.902, 2.983, 19.558], [7.513, 1.316, 22.115], [9.431, 1.619, 17.953], [7.578, 1.572, 19.983], [4.012, 2.681, 23.588], [0.51, 0.2, 18.296], [4.016, 6.561, 22.114], [9.263, 0.197, 21.827], [2.1, 6.857, 17.753], [4.011, 5.124, 23.646], [0.575, 9.294, 19.816], [2.256, 2.721, 21.635], [0.516, 5.121, 23.65], [9.258, 7.975, 21.635], [5.765, 0.198, 21.823], [5.573, 4.576, 18.359], [7.562, 4.244, 19.863], [5.658, 7.116, 17.763], [2.115, 2.832, 19.482], [7.508, 7.067, 19.852], [8.7, 4.113, 17.632], [5.766, 9.226, 23.213], [5.759, 2.724, 21.632], [3.97, 5.715, 17.56], [7.511, 5.126, 23.65], [9.156, 3.009, 19.455], [0.344, 4.052, 19.472], [0.506, 2.679, 23.591], [9.26, 3.976, 23.225], [5.515, 8.127, 19.528], [5.765, 5.445, 21.83], [4.029, 2.066, 19.845], [7.513, 6.564, 22.12], [3.945, 6.743, 19.894], [7.583, 0.43, 16.085], [2.267, 9.223, 23.213], [0.517, 6.558, 22.118], [7.651, 0.486, 18.097], [1.89, 1.684, 17.897], [2.272, 7.97, 21.628], [7.506, 2.682, 23.593], [4.02, 7.932, 23.586], [9.264, 5.448, 21.838], [2.274, 8.169, 19.418], [4.013, 1.312, 22.113], [0.624, 5.456, 18.027], [0.551, 6.753, 19.938], [9.155, 9.535, 18.211], [0.474, 1.512, 20.016], [0.522, 7.929, 23.585], [6.19, 1.954, 17.911], [2.265, 5.443, 21.828], [9.264, 9.227, 23.218], [4.104, 4.417, 16.111], [9.345, 6.652, 17.957], [0.514, 10.37, 23.644], [7.44, 5.625, 18.199], [5.754, 7.356, 15.36], [2.581, 4.489, 18.483], [2.261, 0.195, 21.824], [0.512, 1.311, 22.118], [2.262, 3.974, 23.22], [5.733, 9.334, 15.417], [5.766, 7.973, 21.628], [8.937, 5.545, 14.872], [10.129, 2.586, 16.005], [3.542, 8.765, 12.428], [2.002, 9.446, 17.726], [6.059, 3.399, 16.123], [5.064, 1.423, 15.58], [2.411, 4.511, 14.561], [3.903, 9.317, 19.58], [6.921, 5.774, 16.085], [9.001, 9.555, 14.528], [8.134, 2.961, 14.544], [0.549, 4.753, 16.166], [5.224, 7.421, 13.272], [1.997, 8.282, 15.76], [2.013, 7.091, 13.113], [4.04, 0.465, 17.672]]}, "structure_after_r2SCAN": {"cell_angstrom": [10.5, 10.5, 29.0], "elements": "O O O O O O Si O O O O Si O Si O O O O O O Si Si O O O Si O O Si Si O O Si O O O Si Si O O O Si O Si O Si O O O O O Si Si Si O O Si Si O Si O Si O Si O O O Si O O O Si O O O Hf O O O Hf Hf Hf O O O Hf Hf O O O O O O O O O O O Hf O O Hf O Hf O Hf O O Hf Hf O O Hf O O Hf Hf Hf O O O O O Hf Hf Hf O O O O O O Hf O O O Hf Hf O O Hf Hf O O Sr Ca Ca O Ca O Sr O O Sr O O O Ca O Sr", "tags": "1000110101101101010001000110101111010011010010111001100011011011001000101211222212112122121222211111122121122121211221122221211112122112111222121111111111111111", "positions_angstrom": [[-0.167, 0.647, 15.413], [0.661, 9.747, 8.326], [6.392, 0.08, 6.061], [7.056, 6.276, 7.95], [9.68, 10.572, 10.412], [6.648, 4.4, 9.896], [3.548, 4.322, 8.572], [9.979, 6.023, 12.54], [1.014, 5.761, 5.703], [2.068, 7.858, 9.237], [6.939, 5.714, 12.213], [2.032, 4.522, 6.002], [1.05, 2.495, 14.042], [6.212, 9.32, 10.107], [0.21, 8.219, 6.208], [8.514, 2.142, 9.588], [8.786, 9.761, 7.05], [6.583, 0.683, 13.415], [6.623, 9.384, 8.475], [3.448, 2.837, 9.22], [7.683, 5.137, 8.881], [7.359, 2.116, 13.144], [4.848, 4.446, 7.603], [6.923, 8.059, 6.125], [3.56, 4.6, 5.35], [1.494, 6.311, 9.177], [6.455, 3.134, 12.214], [0.083, 6.417, 8.114], [1.938, 9.501, 9.307], [8.781, 2.547, 8.075], [6.89, 8.066, 11.014], [2.244, 10.469, 14.44], [0.17, 7.493, 12.953], [10.024, 8.412, 11.751], [0.452, 0.403, 5.947], [0.141, 0.165, 12.914], [10.4, 6.648, 6.504], [6.131, 1.59, 6.628], [3.038, 5.575, 9.498], [7.194, 7.758, 13.75], [1.228, 3.154, 5.553], [0.946, 0.901, 14.204], [7.602, 1.926, 7.187], [0.953, 1.858, 6.514], [0.689, 5.547, 10.395], [5.069, 4.354, 5.996], [8.67, 6.011, 9.89], [4.706, 9.295, 10.569], [8.549, 1.584, 12.174], [2.431, 1.623, 7.123], [10.278, 2.245, 7.568], [0.108, 9.9, 11.52], [8.379, 0.977, 10.683], [3.51, 1.493, 8.315], [5.62, 2.829, 5.676], [5.017, 1.381, 7.782], [6.466, 7.276, 12.366], [7.196, 4.336, 11.437], [8.871, 6.285, 6.018], [5.542, 0.339, 14.625], [1.611, 9.771, 10.898], [7.275, 6.494, 6.359], [8.838, 4.121, 11.454], [9.688, 5.456, 11.02], [2.263, 4.556, 7.614], [8.531, 4.134, 7.943], [7.008, 0.179, 10.591], [10.399, 9.663, 6.88], [6.222, 5.468, 5.604], [3.064, 0.186, 9.125], [10.083, 7.894, 14.394], [7.186, 9.444, 6.94], [3.455, 7.021, 15.33], [3.422, 10.677, 23.073], [6.644, 9.671, 18.886], [8.772, 8.406, 18.9], [8.659, 3.031, 21.071], [6.919, 8.237, 23.027], [6.924, 10.68, 23.075], [5.17, 4.278, 22.655], [5.312, 3.174, 18.993], [6.921, 1.62, 21.55], [8.74, 1.895, 17.417], [6.992, 1.884, 19.432], [3.42, 2.984, 23.022], [-0.074, 0.493, 17.721], [3.425, 6.864, 21.549], [8.672, 0.5, 21.261], [1.593, 7.198, 17.314], [3.419, 5.428, 23.081], [-0.029, 9.605, 19.25], [1.665, 3.024, 21.07], [-0.075, 5.424, 23.085], [8.667, 8.278, 21.07], [5.174, 0.501, 21.258], [5.004, 4.87, 17.936], [7.015, 4.414, 19.226], [5.316, 7.467, 17.165], [1.524, 3.138, 18.965], [6.973, 7.123, 19.373], [8.556, 4.559, 17.247], [5.174, 9.53, 22.647], [5.168, 3.028, 21.067], [3.404, 5.88, 17.115], [6.92, 5.429, 23.085], [8.66, 3.269, 18.947], [-0.175, 4.374, 19.119], [-0.085, 2.982, 23.026], [8.669, 4.279, 22.66], [5.063, 8.413, 18.981], [5.173, 5.749, 21.265], [3.418, 2.337, 19.266], [6.922, 6.868, 21.555], [3.42, 7.094, 19.361], [6.55, 0.018, 15.865], [1.675, 9.526, 22.648], [-0.074, 6.862, 21.553], [7.106, 0.68, 17.675], [1.18, 2.148, 17.272], [1.681, 8.273, 21.063], [6.914, 2.986, 23.028], [3.429, 8.235, 23.021], [8.673, 5.752, 21.273], [1.771, 8.545, 18.862], [3.421, 1.615, 21.548], [0.017, 5.775, 17.641], [-0.109, 7.12, 19.35], [8.753, 9.817, 17.364], [-0.12, 1.811, 19.446], [-0.07, 8.232, 23.02], [5.546, 2.055, 17.349], [1.673, 5.746, 21.263], [8.672, 9.531, 22.653], [3.497, 4.43, 15.788], [8.717, 7.064, 17.342], [-0.077, 10.673, 23.078], [6.956, 5.84, 17.727], [5.326, 7.477, 15.037], [1.982, 4.833, 18.065], [1.67, 0.498, 21.259], [-0.079, 1.614, 21.552], [1.671, 4.278, 22.655], [4.88, 9.392, 14.397], [5.174, 8.277, 21.063], [8.594, 5.84, 14.689], [9.892, 2.928, 15.673], [3.477, 8.984, 12.429], [1.462, 9.802, 17.222], [5.49, 3.534, 15.526], [4.588, 1.578, 14.815], [1.997, 4.773, 14.032], [3.57, 9.632, 18.662], [6.397, 5.758, 15.639], [8.563, 9.748, 14.548], [7.795, 2.902, 14.466], [0.222, 5.13, 15.732], [4.94, 7.19, 12.904], [1.645, 8.448, 15.373], [1.767, 7.472, 13.034], [3.23, 0.95, 16.745]]}, "run_times": ["melt and quench of 2 cells with the learned potential PET-MAD, 64 runs (160 atoms): 1,929 to 5,325 s each on 4 vCPUs (AMD EPYC, Intel Xeon).", "r²SCAN relaxation, 127 runs (160 atoms): 106 to 887 s each on 16 vCPUs (AMD EPYC, Intel Xeon).", "HSE06 single point, 4 runs (160 atoms): 398 to 723 s each on 16 vCPUs (AMD EPYC, Intel Xeon)."]}